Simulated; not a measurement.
{"formula": "Y2Ru5InB2", "space_group": "P4/mbm", "property": "plasma frequency and Fermi velocity", "method": {"name": "r²SCAN", "program": "The DFT code and BoltzTraP2 26.3.1", "known_error": "In our tests on 28 metals, its plasma frequencies missed the measured ones by 13% in the median and were mostly too high, most of all in the magnets Fe and FeSn, at 1.7 and 2.6 times the measured."}, "notes": ["BoltzTraP2 interpolated the bands from 1252 irreducible k-points. The sums over the Fermi surface are at 300 K, without spin–orbit coupling. The plasma frequency is Drude's, unscreened. All electrons are taken to have one mean free path λ, which isn't calculated. Correlations that make electrons heavier are left out."], "values": {"plasma_frequency_eV": 3.51, "rms_fermi_velocity_1e5_m_per_s": 2.89, "resistivity_times_mean_free_path_1e-16_ohm_m2": 13.6, "lowest_plasma_frequency_eV": 2.52, "highest_plasma_frequency_eV": 4.92, "resistivity_times_mean_free_path_along_best_axis_1e-16_ohm_m2": 7.88, "resistivity_times_mean_free_path_along_worst_axis_1e-16_ohm_m2": 21.3}, "structure": {"cell": {"a": 9.695, "c": 3.134}, "sites": [["Y", "4g", 0.1765, 0.6765, 0], ["Ru", "2c", 0, 0.5, 0.5], ["Ru", "8j", 0.0701, 0.2264, 0.5], ["In", "2a", 0, 0, 0], ["B", "4g", 0.3785, 0.8785, 0]], "relaxed_in": "r²SCAN", "starting_structure": "a calculated one from the Alexandria database"}, "ground_state": {"method": "r²SCAN", "program": "dft", "energy_above_hull_meV_per_atom": 21, "magnetic_order": "none"}, "notes_on_the_results": {"notes": ["The plasma frequency is 2.52 eV in the ab plane and 4.92 along c, with a root mean square of 3.51. On their own k-mesh, these sums have 0.83 states per eV and atom at the Fermi level.", "The resistivity times λ is 21.3 × 10⁻¹⁶ Ω m² in the ab plane and 7.88 along c, with a harmonic mean of 13.6."]}, "run_times": {"this_property": ["r²SCAN single point with band energies, 10 runs (20 atoms, 144 k-points): from 19 s (bands at 42 k-points) to 87 s (bands at 626 k-points) on 16 vCPUs, summing to 7.6 min.", "BoltzTraP2, band interpolation and Boltzmann transport, 5 runs (20 atoms, 15 bands): from 3 s (42 irreducible k-points) to 14 s (1,252 irreducible k-points) on 4 vCPUs (Intel Xeon), summing to 30 s.", "Together these used 2.1 vCPU-hours."]}}